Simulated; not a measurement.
{"formula": "Rb2CrU2Se6", "space_group": "C2/m", "property": "orbital make-up of the electronic states", "method": {"name": "r²SCAN+rVV10, with Löwdin's projections of the states", "program": "our DFT code", "known_error": "In our tests on 61 crystals, our DFT code and VASP agreed within 0.05 eV on a centre and 1 point on a share nine times in ten, but another choice of orbitals often changes a share by 10 to 60% of itself, and typically moves a centre by 0.1 eV, or by 0.3 for an early metal's d and 0.7 for a metal's p."}, "notes": ["Our DFT code projects the states on free atoms' orbitals, made orthogonal by Löwdin's method, and our own script averages over energy, so counts and shares are approximate.", "The remaining notes are on the crystal's structure and ground state.", "A partly filled 5f shell has several states in r²SCAN, and a calculation can end in one that is up to 0.1 eV per atom above the lowest, with another gap and another ranking of the magnetic orders.", "The ground state's moments on uranium are the spins alone, without the orbital moments that spin–orbit coupling brings. The real moments on uranium, and their order, may be quite different, or they may vanish.", "r²SCAN puts the filled 5f levels of uranium too high and the empty ones too low, so the real gap may be much wider than r²SCAN's.", "The ground state's two gaps alone don't show whether spin–orbit coupling has inverted the bands.", "r²SCAN+rVV10 can choose the wrong magnetic order, or give one to a crystal that really has none."], "structure": {"cell": {"a": 7.124, "b": 12.028, "c": 8.406, "beta": 107}, "sites": [["Rb", "4g", 0, 0.1727, 0], ["Cr", "2c", 0, 0, 0.5], ["U", "4h", 0, 0.3326, 0.5], ["Se", "4i", 0.2418, 0, 0.3133], ["Se", "8j", 0.2208, 0.1538, 0.6904]], "relaxed_in": "r²SCAN+rVV10", "starting_structure": "a calculated one from the Alexandria database"}, "values": {"filled_shells": null, "shares_of_the_band_edges_percent": null}, "ground_state": {"method": "r²SCAN+rVV10", "program": "our DFT code", "energy_above_hull_meV_per_atom": 48, "magnetic_order": "ferromagnetic"}, "notes_on_the_results": {"notes": ["A run for this analysis departs from the ground state's: the gap between the same k-points is 0.20 eV in place of 0.07. So one of the two isn't converged, or they are in different states. For that reason its figures, which follow, don't count as the crystal's values. Filled states per atom, of the shells that this analysis covers, with their centre, and in brackets their mean energies around the 10% and the 90% mark: Rb 4p, 6.0 electrons at −11.90 eV (−12.33 to −11.73); Cr 3d, 4.6 electrons at −2.73 eV (−4.17 to −1.71); U 6d, 2.2 electrons at −4.59 eV (−13.11 to −2.05); U 5f, 2.8 electrons at −0.72 eV (−2.44 to −0.11); Se 4p, 4.6 electrons at −2.96 eV (−4.30 to −1.85). Energies are from the valence-band top, and states are counted down to −12 eV, or −17 for Rb 4p, Cr 3d, U 6d and Se 4p. A shell may have gaps between its marks, and a little weight in a distant band can pull either one far out. The d shell of U is wide enough to take in part of its neighbours' states, so its count can be too high. The highest energy at which Rb 4p holds most of the states is −11.61 eV, and the next band begins 6.50 eV above that. In reality the 5f states of U are much changed by spin–orbit coupling and by correlation, which are left out, so their figures are only a rough guide.", "A run for this analysis departs from the ground state's: the gap between the same k-points is 0.20 eV in place of 0.07. So one of the two isn't converged, or they are in different states. For that reason its figures, which follow, don't count as the crystal's values. States within 0.3 eV of the valence-band top: 82% U 5f, 6% Se 4p, 6% U 6d and 4% Cr 3d. The highest filled state itself is 60% U 5f, 19% Cr 3d, 11% Se 4p, 7% U 6d and 3% in other orbitals. The d shell of U is wide enough to take in part of its neighbours' states, so its share can be too high. States within 0.3 eV of the conduction-band bottom: 42% U 5f, 25% Cr 3d, 21% Se 4p, 8% U 6d and 4% in other orbitals. The lowest empty state itself is 63% U 5f, 15% Cr 3d, 10% Se 4p, 7% U 6d and 5% in other orbitals. The analysis covers only Cr 3d, U 6d, U 5f and Se 4p, so any other shell, such as the s of Rb, Cr and U, counts among the other orbitals, however large its part. The other spin's edge lies 1.54 eV below the top and 1.05 eV above the bottom. The top and the bottom have the same spin. In reality the 5f states of U are much changed by spin–orbit coupling and by correlation, which are left out, so their figures are only a rough guide."]}, "run_times": {"this_property": ["Our DFT code, r²SCAN+rVV10 single point with density of states, 2 runs (11 atoms, 700-point k-mesh for the density of states, spin-polarised): 4.3 min (180 k-points) and 8.8 min (567 k-points) on 16 vCPUs (Intel Xeon)."]}}